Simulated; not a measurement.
{"subject": "Diffusion of one Mo adatom on Ru(0001) with Mg in a quarter of its top layer", "series": ["Adatoms on Ru(0001) with Mg in a quarter of its top layer, in which the adatom changes", "Mo adatoms on Ru(0001), with a solute in a quarter of its top layer, in which the solute changes"], "substrate": "The cell has Mg₄Ru₆₀ and one adatom, in 10.76 × 10.76 Å at 60°, and is 21.9 Å high. It was cut from the hcp crystal (a = 2.691 Å in PBEsol, and r²SCAN+rVV10's c/a of 1.577), with close-packed rows along x, and its lowest 32 atoms are held. The added element's arrangement is a chosen model, p(2×2), and wasn't compared with others, such as mixed, clustered or misfitted ones. The clean slab was relaxed in each semilocal method, also from one random shake, which found nothing lower by over 0.02 eV. No other reconstruction was tried, whatever the real face does.", "method": {"PBEsol": "Plane-wave PAW in the DFT code, with a cutoff of 420 eV (the middle of a smooth one), 3 × 3 k-points centred on Γ, Gaussian smearing of 0.15 eV extrapolated to zero, and a dipole correction. Spin is collinear, with a free moment. Each site and saddle is converged to 0.03 eV/Å on DFT's own forces, and each saddle's DFT curvature along its path is negative or nearly zero, unless a doubt says otherwise. Forces had an SCF tolerance of 1e-6 eV an atom, which is looser than the default. Each energy had the default, and the program's search for lower electronic states. In a magnetic slab that search keeps the order of the slab's moments.", "r²SCAN+rVV10": "Converged in the same way at its own lattice constant (+0.2%), with a cutoff of 450 eV. Its points began at PBEsol's, and it had no search of its own for other sites or paths.", "RPBE": "Converged in the same way at its own lattice constant (+1.6%), with a cutoff of 420 eV. Its points began at PBEsol's, and it had no search of its own for other sites or paths.", "search": "The learned potential PET-MAD-S v1.6.0 and then PET-OMAD-S v1.0.0, corrected to this case's 43 PBEsol points, proposed the structures. From 16 unlike places it found 2 sites and traced 3 paths between sites, and 1 exchange with one surface atom, of which DFT followed the lowest if it came within about 0.6 eV of the hops. Every energy here is DFT's, but which sites a saddle joins, and the stability of each point in other directions, rest on that corrected potential.", "left_out": "The energies have no zero-point or thermal part, and no spin–orbit coupling. The cell is neutral, and the surface has no defects but those named."}, "known_errors": ["No measurement on a strained, capped, alloyed or partly covered metal was compared. Against 87 measured barriers on flat faces, mostly of metals, r²SCAN+rVV10's median error is 26% (0.08 eV), more often too high than too low, which misses our mark of 20%. Between cases that share an adatom or a substrate and differ by over 0.1 eV, it has the right order in 169 of 186 pairs, with a mean error of 47% of the mean difference. The measurements have errors too, and those of different laboratories sometimes differ severalfold. On the 67 that all three have, the median errors are 25% in r²SCAN+rVV10, 26% in PBEsol and 19% in RPBE.", "Against 26 measured adsorption energies of metal atoms, nearly all on metals, r²SCAN+rVV10's median error is 26% (0.53 eV; always guessing the measured median gives 15%), and it binds too strongly in 21. That misses our mark of 10%.", "A harder search from other starts, begun on another potential, was made for 24 random cases of this sort. It changed none of 31 barriers by over 0.03 eV, and 2 more had a value in only one of the searches. Rearranged structures are only met by chance, and it met one over 0.1 eV below the usual search's lowest in 1 of those cases. In one its lowest site was 1.6 eV (20%) higher.", "In 15 random cases on flat metals, two more layers with a finer k-mesh and more vacuum changed barriers by a mean of 0.01 eV (2% of their mean size) and at most 0.03 eV, and adsorption energies by a mean of 0.04 eV (1% or less of their mean size) and at most 0.14 eV. In 1 case the larger cell gave no barrier. In one more the two cells' lowest sites were unlike structures, 2.8 eV apart.", "In 11 random cases on flat metals, a wider cell changed barriers by a mean of 0.01 eV (3% of their mean size) and at most 0.07 eV, and adsorption energies by a mean of 0.04 eV (1% of their mean size) and at most 0.11 eV. In one more the two cells' lowest sites were unlike structures, 1.1 eV apart."], "meanings": "An adsorption energy is from the clean slab and the free atom, and is negative where the atom binds. A barrier for hopping is the highest saddle on the lowest route that was found from the adatom's lowest site to a copy of it, less that site's energy. A structure counts as rearranged, and not as a site, if an atom of the slab has left its place, or if the adatom lies over 2 Å below where it would touch the slab from above (by covalent radii). In an exchange the adatom takes a surface atom's place, and that atom becomes the adatom. Its barrier also counts from the lowest site.", "doubts": ["Some of these results are doubtful; see the notes after them."], "energies_eV": {"barrier for hopping, in the easiest direction": {"PBEsol": 2.452, "r²SCAN+rVV10": 2.422, "RPBE": 2.28}, "barrier for exchange with a surface atom": {"PBEsol": 2.692, "r²SCAN+rVV10": 2.632, "RPBE": 2.558}, "adsorption energy": {"PBEsol": -6.509, "r²SCAN+rVV10": -5.438, "RPBE": -5.197}, "energy after an exchange, from the adatom's lowest site": {"PBEsol": -1.163}}, "agreement_between_methods": ["The barrier for hopping spans 0.172 eV among these 3 methods, or 7% of their mean size.", "The adsorption energy spans 1.312 eV among these 3 methods, or 23% of their mean size.", "Of the easiest hop and exchange, the easiest hop is lower in PBEsol, r²SCAN+rVV10 and RPBE.", "They agree on the sign of each energy that more than one of them gives."], "rates_per_second": {"about": "At 25, 100, 250 and 400 °C, for crossing one copy of that saddle from the site that its barrier counts from, by transition-state theory with no tunnelling or recrossing. Every method takes PBEsol's prefactors, which treat the adatom alone, on a held slab, as a quantum harmonic oscillator. The prefactors haven't been checked against measurements, and an error of 0.1 eV in a barrier changes a rate 49-fold at 25 °C and 5.6-fold at 400 °C.", "hopping, in the easiest direction": {"prefactor": "4.3e12, 4.3e12, 4.2e12, 4.2e12 (from vibrations of 4.2, 4.2 and 7.3 THz at the site, and 4.2 and 7.4 THz across the saddle)", "PBEsol": "1.5e-29, 3.3e-21, 1.0e-11, 1.9e-6", "r²SCAN+rVV10": "4.9e-29, 8.3e-21, 2.0e-11, 3.1e-6", "RPBE": "1.2e-26, 6.8e-19, 4.6e-10, 3.6e-5", "fastest_over_slowest": "8.1e2, 2.1e2, 45, 19"}, "exchange with a surface atom": {"prefactor": "4.3e12, 4.3e12, 4.2e12, 4.2e12 (assumed to be that for hopping in the easiest direction, so these rates may be tenfold off or more)", "PBEsol": "1.3e-33, 1.9e-24, 4.9e-14, 3.0e-8", "r²SCAN+rVV10": "1.4e-32, 1.2e-23, 1.9e-13, 8.3e-8", "RPBE": "2.5e-31, 1.2e-22, 9.6e-13, 3.0e-7", "fastest_over_slowest": "1.8e2, 65, 20, 10"}}, "routes_in_PBEsol": {"barrier for hopping, in the easiest direction": "Routes of this height span the whole plane. On the corrected potential one of them has 2 moves, of 3.1 and 3.1 Å, and advances by (5.4, 0.0) Å.", "barrier for exchange with a surface atom": "On the corrected potential the Mg atom that is pushed out ends 5.3 Å from where the adatom was."}, "sites_and_saddles_in_PBEsol": {"lowest site": {"place": "an hcp hollow (above an atom of the second layer)", "nearest_neighbours_A": "3 Ru at 2.34", "height_over_the_clean_slab's_outermost_atom_A": 1.04, "most_displaced_atom_of_the_slab": "Ru, by 0.21 Å", "adatom's_Bader_charge_e": 0.2, "adatom's_Hirshfeld_moment_muB": 0.0, "change_in_the_work_function_eV": -0.43, "atoms_around_the_adatom_A": "Mo 0.00 0.00 0.00; Ru 1.48 -0.86 -1.60; Ru -1.48 -0.86 -1.60; Ru 0.00 1.71 -1.60; Mg -2.70 1.55 -1.00; Mg 2.70 1.55 -1.00; Mg 0.00 -3.12 -1.01; Ru 0.00 0.00 -3.71"}, "saddle of the hop": {"energy_over_the_lowest_site_eV": 2.452, "place": "0.4 Å from a bridge", "nearest_neighbours_A": "1 Ru at 2.15", "height_over_the_clean_slab's_outermost_atom_A": 1.11, "most_displaced_atom_of_the_slab": "Mg, by 0.56 Å", "adatom's_Bader_charge_e": 0.13, "adatom's_Hirshfeld_moment_muB": 0.0, "change_in_the_work_function_eV": -0.43, "adatom's_rough_share_of_the_motion_along_the_path": 0.82, "atoms_around_the_adatom_A": "Mo 0.00 0.00 0.00; Ru -0.53 -1.03 -1.82; Ru -1.49 1.47 -1.53; Mg 1.17 1.88 -1.37; Ru 2.16 -0.64 -1.60; Mg -1.75 -3.09 -0.74; Ru -3.17 -0.81 -1.73; Ru 0.92 -3.23 -1.70; Ru 0.97 0.01 -3.79; Ru -1.76 0.02 -3.81"}, "saddle of the exchange": {"energy_over_the_lowest_site_eV": 2.692, "nearest_neighbours_A": "1 Ru at 2.21, 1 Ru at 2.22", "height_over_the_clean_slab's_outermost_atom_A": 0.82, "most_displaced_atom_of_the_slab": "Mg, by 1.74 Å, with its neighbours 2 Ru at 2.63, 1 Mo at 2.82 Å", "adatom's_Bader_charge_e": 0.12, "adatom's_Hirshfeld_moment_muB": 0.0, "change_in_the_work_function_eV": -0.63, "adatom's_rough_share_of_the_motion_along_the_path": 0.69, "atoms_around_the_adatom_A": "Mo 0.00 0.00 0.00; Ru -1.51 0.81 -1.41; Ru 1.51 0.81 -1.41; Mg 0.00 -2.77 0.52; Ru 2.50 -1.66 -1.36; Ru -2.50 -1.66 -1.36; Ru 0.00 3.10 -1.42; Ru -1.33 -0.81 -3.49; Ru 1.33 -0.81 -3.49; Ru 0.00 1.53 -3.50"}, "end of the exchange": {"energy_over_the_lowest_site_eV": -1.163, "nearest_neighbours_A": "2 Ru at 2.58, 1 Ru at 2.61, 2 Ru at 2.65, 2 Ru at 2.66, 2 Ru at 2.69", "height_over_the_clean_slab's_outermost_atom_A": -0.59, "most_displaced_atom_of_the_slab": "Mg, by 3.32 Å, with its neighbours 2 Ru at 2.64, 1 Ru at 2.73 Å", "place": "in the place of the atom that it pushed out", "adatom's_Bader_charge_e": 0.67, "adatom's_Hirshfeld_moment_muB": 0.0, "change_in_the_work_function_eV": -0.58, "atoms_around_the_adatom_A": "Mo 0.00 0.00 0.00; Ru -0.03 -1.52 -2.09; Ru 1.30 0.79 -2.09; Ru -1.37 0.79 -2.07; Ru -1.38 -2.26 -0.02; Ru 1.26 2.33 -0.02; Ru 1.27 -2.33 -0.02; Ru 2.66 0.08 -0.02; Ru -1.35 2.33 -0.02; Ru -2.69 0.01 -0.02; Mg 2.57 -1.48 2.10; Ru 2.67 -1.54 -2.06; Ru -2.72 -1.53 -2.07; Ru -0.03 3.13 -2.07; Ru -0.03 0.02 -4.20"}, "other site 1": {"energy_over_the_lowest_site_eV": 0.476, "place": "an fcc hollow (above no atom of the second layer)", "nearest_neighbours_A": "2 Ru at 2.33, 1 Ru at 2.34", "height_over_the_clean_slab's_outermost_atom_A": 1.07, "most_displaced_atom_of_the_slab": "Ru, by 0.30 Å", "adatom's_Bader_charge_e": 0.23, "adatom's_Hirshfeld_moment_muB": 0.0, "change_in_the_work_function_eV": -0.38, "atoms_around_the_adatom_A": "Mo 0.00 0.00 0.00; Ru 1.51 0.87 -1.55; Ru 0.00 -1.74 -1.55; Ru -1.51 0.87 -1.55; Mg 0.00 3.11 -1.01; Mg -2.69 -1.55 -1.01; Mg 2.69 -1.55 -1.01; Ru -1.35 -0.78 -3.76; Ru 1.35 -0.78 -3.76; Ru 0.00 1.56 -3.76"}}, "clean_surface": {"work_function_eV": {"PBEsol": 4.54, "r²SCAN+rVV10": 4.56, "RPBE": 4.31}, "largest_Hirshfeld_moment_of_an_atom_muB": {"PBEsol": 0.0, "r²SCAN+rVV10": 0.32, "RPBE": 0.0}}, "free_atom": {"moment_muB": {"PBEsol": 6.0, "r²SCAN+rVV10": 6.0, "RPBE": 6.0}}, "notes_on_the_results": {"doubts": ["For the saddle of the hop, the program warned in r²SCAN+rVV10 of cancelled moments.", "The clean slab is magnetic in r²SCAN+rVV10 (up to 0.32 μB on an atom), but not in PBEsol and RPBE. That magnetism may be an error of the functional, which its values then carry."]}, "run_times": ["r²SCAN+rVV10 relaxation of a bulk metal in the DFT code (2 atoms): 12 s on 8 vCPUs (AMD EPYC).", "r²SCAN+rVV10 relaxation of a clean slab (64 atoms): 2,083 s on 16 vCPUs (AMD EPYC).", "PBEsol relaxation of a bulk metal in the DFT code (2 atoms): 8 s on 8 vCPUs (AMD EPYC).", "PBEsol relaxation of a clean slab, 2 runs (64 atoms): 71 to 288 s each on 16 vCPUs (AMD EPYC).", "search for sites and paths on the learned potential PET-MAD-S v1.6.0 (65 atoms): 401 s on 8 vCPUs (AMD EPYC).", "PBEsol single points that steer the search in the DFT code, 11 runs (65 atoms): 116 to 393 s each on 16 vCPUs (AMD EPYC, AMD EPYC 9755, Intel Xeon, Intel Xeon 6975P-C).", "search for sites and paths on the learned potential PET-OMAD-S v1.0.0, corrected to the DFT points so far, 6 runs (65 atoms): 114 to 275 s each on 8 vCPUs (AMD EPYC, Intel Xeon).", "PBEsol points that settle a minimum, and its search for lower states, in the DFT code, 3 runs (65 atoms): 300 to 870 s each on 16 vCPUs (AMD EPYC, Intel Xeon, Intel Xeon 6975P-C).", "PBEsol points that settle a saddle, and its search for lower states, in the DFT code, 4 runs (65 atoms): 540 to 1,189 s each on 16 vCPUs (AMD EPYC, Intel Xeon).", "PBEsol single point of a clean slab, with the search for lower states, in the DFT code (64 atoms): 282 s on 16 vCPUs (AMD EPYC).", "PBEsol states of a free atom in the DFT code (1 atoms): 10 s on 8 vCPUs (AMD EPYC).", "PBEsol single points for the adatom's vibrations in the DFT code, 3 runs (65 atoms): 115 to 602 s each on 16 vCPUs (AMD EPYC, Intel Xeon).", "r²SCAN+rVV10 single point of a clean slab, with the search for lower states, in the DFT code (64 atoms): 1,184 s on 16 vCPUs (AMD EPYC).", "r²SCAN+rVV10 states of a free atom in the DFT code (1 atoms): 25 s on 8 vCPUs (AMD EPYC).", "r²SCAN+rVV10 points that settle a minimum, and its search for lower states, in the DFT code (65 atoms): 2,111 s on 16 vCPUs (AMD EPYC 9755).", "r²SCAN+rVV10 points that settle a saddle, and its search for lower states, in the DFT code, 3 runs (65 atoms): 1,199 to 3,325 s each on 16 vCPUs (AMD EPYC, Intel Xeon, Intel Xeon Platinum 8488C).", "RPBE relaxation of a bulk metal in the DFT code (2 atoms): 8 s on 8 vCPUs (AMD EPYC).", "RPBE relaxation of a clean slab, 2 runs (64 atoms): 82 to 372 s each on 16 vCPUs (AMD EPYC, Intel Xeon).", "RPBE single point of a clean slab, with the search for lower states, in the DFT code (64 atoms): 280 s on 16 vCPUs (AMD EPYC).", "RPBE states of a free atom in the DFT code (1 atoms): 9 s on 8 vCPUs (AMD EPYC).", "RPBE points that settle a minimum, and its search for lower states, in the DFT code (65 atoms): 732 s on 16 vCPUs (Intel Xeon).", "RPBE points that settle a saddle, and its search for lower states, in the DFT code, 3 runs (65 atoms): 1,134 to 1,398 s each on 16 vCPUs (AMD EPYC 9755, Intel Xeon Platinum 8488C).", "PBEsol single points for the adatom's vibrations in the DFT code (65 atoms): 18 s on one H100.", "r²SCAN+rVV10 points that settle a saddle, and its search for lower states, in the DFT code (65 atoms): 64 s on one H100.", "RPBE points that settle a saddle, and its search for lower states, in the DFT code (65 atoms): 45 s on one H100."]}